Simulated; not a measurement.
{"formula": "Gd3Cu3Sb4", "space_group": "I-43d", "property": "band gap and magnetic moments under pressure", "method": {"name": "r²SCAN, from cells of slightly less and more volume with the shape and atoms relaxed, at 0 K", "program": "dft", "known_error": "In our tests of r²SCAN on nine mostly stiff crystals without moments, the gap's dE/d ln V was on average 1.0 eV from the measured one and its dE/dP 7 meV per GPa, though a soft crystal's error per GPa can be many times that, and those tests say nothing of a magnet's slopes."}, "notes": ["The slopes leave out spin–orbit coupling, which can change them.", "The remaining notes are on the crystal's structure and ground state.", "r²SCAN can choose the wrong magnetic order, or give one to a crystal that really has none."], "caution": "Some of these results are doubtful; see the notes after them.", "values": {"gap_slope_with_pressure_meV_per_GPa": -2.4, "gap_slope_with_log_volume_eV": 0.2, "least_direct_gap_slope_with_log_volume_eV": -0.58, "log_moment_slope_with_log_volume": 0.02, "hydrostatic_bulk_modulus_GPa": 80.2}, "structure": {"cell": {"a": 9.616}, "sites": [["Gd", "12a", 0.375, 0, 0.25], ["Cu", "12b", 0.875, 0, 0.25], ["Sb", "16c", 0.0784, 0.0784, 0.0784]], "relaxed_in": "r²SCAN", "starting_structure": "a calculated one from the Materials Project"}, "ground_state": {"method": "r²SCAN", "program": "dft", "energy_above_hull_meV_per_atom": 0, "band_gap_eV": 0.3, "band_gap_with_spin_orbit_eV": 0.22, "magnetic_order": "ferrimagnetic", "kind_of_order_is_decided_in_this_method": false}, "notes_on_the_results": {"notes": ["With 1% less and more volume (steps of 0.01 in ln V), and the shape and atoms relaxed, in the same magnetic order, the pressure changes by +0.82 and −0.78 GPa, which is a bulk modulus of 80.2 GPa.", "The r²SCAN gap changes by −3 meV when squeezed and by +1 meV when stretched, so dE/d ln V is 0.20 eV and dE/dP is −2.4 meV per GPa. The two sides differ, so that slope is rough.", "The least direct gap changes by +6 meV when squeezed and by −6 meV when stretched, so its dE/d ln V is −0.58 eV and its dE/dP is 7.2 meV per GPa.", "The integral of the spin density's size, which is 2.19 μB per atom, changes by −0.02% when squeezed and by +0.02% when stretched, so d ln m/d ln V is 0.02. The net moment doesn't change.", "A slope of under 1 eV in the volume is within the method's error, so even its sign is unsure.", "The remaining notes are on the crystal's structure and ground state.", "The magnetic order is undecided, since the lowest states are too close to rank with confidence.", "The ground state's band edges weren't searched for again with spin–orbit coupling, so its gap with that may be too wide.", "In r²SCAN, a gap as narrow as this crystal's is often half the real one, or less."]}, "run_times": {"this_property": ["r²SCAN relaxation in a fixed cell, 5 runs (20 atoms, 5×5×5 k-mesh, spin-polarised): from 36 s (1 step) to 91 s (3 steps) on 16 vCPUs (AMD EPYC), summing to 5.5 min.", "r²SCAN single point with band energies, 3 runs (20 atoms, 5×5×5 k-mesh, spin-polarised): from 36 s (bands at 37 k-points) to 75 s (bands at 38 k-points) on 16 vCPUs (AMD EPYC), summing to 2.9 min.", "Together these used 2.2 vCPU-hours."]}}